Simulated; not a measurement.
{"subject": "Diffusion of one Sb adatom on monolayer WSe₂", "series": ["Adatoms on monolayer WSe₂, in which the adatom changes", "Sb adatoms on free-standing monolayers, in which the monolayer changes"], "substrate": "The cell has W₁₆Se₃₂ and one adatom, in 13.20 × 13.20 Å at 60°, and is 18.8 Å high. The sheet is free-standing, with no atom held, and its unstrained r²SCAN+rVV10 lattice constant is 3.299 Å. The clean slab was relaxed in each semilocal method, also from one random shake, which found nothing lower by over 0.02 eV.", "method": {"r²SCAN+rVV10": "Plane-wave PAW in the DFT code, with a cutoff of 450 eV (the middle of a smooth one), 2 × 2 k-points centred on Γ, Gaussian smearing of 0.01 eV extrapolated to zero, and a dipole correction. Spin is collinear, with a free moment. Each site and saddle is converged to 0.03 eV/Å on DFT's own forces, and each saddle's DFT curvature along its path is negative or nearly zero, unless a doubt says otherwise. Forces had an SCF tolerance of 1e-6 eV an atom, which is looser than the default. Each energy had the default, and the program's search for lower electronic states.", "rev-vdW-DF2": "Converged in the same way at its own lattice constant (+0.2%), with a cutoff of 420 eV. r²SCAN+rVV10's points didn't give its barriers, so it had a search of its own, from those paths.", "PBEsol": "Converged in the same way at its own lattice constant (-0.9%), with a cutoff of 420 eV. Its points began at r²SCAN+rVV10's, and it had no search of its own for other sites or paths.", "HSE06+D3(BJ)": "Single points on r²SCAN+rVV10's structures, at 420 eV, with the search for lower electronic states. D3 has its published weights, under which its coefficients can jump along a path, so the barriers are HSE06's without it. Only each route's highest saddle was repeated.", "search": "The learned potential PET-MAD-S v1.6.0 and then PET-OMat-S v1.0.0, corrected to this case's 29 r²SCAN+rVV10 points, proposed the structures. From 6 unlike places it found 4 sites and traced 4 paths between sites. Exchange with the surface's atoms isn't covered. Every energy here is DFT's, but which sites a saddle joins, and the stability of each point in other directions, rest on that corrected potential.", "left_out": "The energies have no zero-point or thermal part, and no spin–orbit coupling. The cell is neutral, and the surface has no defects but those named."}, "known_errors": ["Against 87 measured barriers on flat faces, mostly of metals, r²SCAN+rVV10's median error is 26% (0.08 eV), more often too high than too low, which misses our mark of 20%. Between cases that share an adatom or a substrate and differ by over 0.1 eV, it has the right order in 169 of 186 pairs, with a mean error of 47% of the mean difference. The measurements have errors too, and those of different laboratories sometimes differ severalfold. Only 9 of them aren't on metals (Ge(001), Si(001), TiO2(110), graphene), and there the median error is 31% (0.09 eV), or 26% in PBEsol.", "Against 26 measured adsorption energies of metal atoms, nearly all on metals, r²SCAN+rVV10's median error is 26% (0.53 eV; always guessing the measured median gives 15%), and it binds too strongly in 21. That misses our mark of 10%.", "A harder search from other starts, begun on another potential, was made for 10 random cases of this sort. It changed 1 of 8 barriers by over 0.03 eV (+0.03 eV), and 1 more had a value in only one of the searches. Rearranged structures are only met by chance, and it met one over 0.1 eV below the usual search's lowest in none of those cases. In one its lowest site was 0.4 eV (15%) higher.", "In 5 random cases on sheets, a wider cell changed barriers by a mean of 0.01 eV (2% of their mean size) and at most 0.02 eV, and adsorption energies by a mean of 0.03 eV (1% of their mean size) and at most 0.08 eV. In 1 case the larger cell gave no barrier."], "meanings": "An adsorption energy is from the clean slab and the free atom, and is negative where the atom binds. A barrier for hopping is the highest saddle on the lowest route that was found from the adatom's lowest site to a copy of it, less that site's energy. A structure counts as rearranged, and not as a site, if an atom of the slab has left its place, or if the adatom lies over 2 Å below where it would touch the slab from above (by covalent radii).", "energies_eV": {"barrier for hopping, in the easiest direction": {"r²SCAN+rVV10": 0.011, "rev-vdW-DF2": 0.02, "PBEsol": 0.038}, "adsorption energy": {"r²SCAN+rVV10": -0.251, "rev-vdW-DF2": -0.303, "PBEsol": -0.24, "HSE06+D3(BJ)": -0.493}}, "not_found": ["HSE06 has no barrier for hopping in the easiest direction, as it puts the saddle's structure 0.004 eV below the site's."], "agreement_between_methods": ["The barrier for hopping spans 0.027 eV among these 3 methods, or 117% of their mean size.", "The adsorption energy spans 0.253 eV among these 4 methods, or 79% of their mean size.", "They agree on the sign of each energy that more than one of them gives."], "rates_per_second": {"about": "At 25, 100, 250 and 400 °C, for crossing one copy of that saddle from the site that its barrier counts from, by transition-state theory with no tunnelling or recrossing. Every method takes r²SCAN+rVV10's prefactors, which treat the adatom alone, on a held slab, as a quantum harmonic oscillator. The prefactors haven't been checked against measurements, and an error of 0.1 eV in a barrier changes a rate 49-fold at 25 °C and 5.6-fold at 400 °C.", "hopping, in the easiest direction": {"prefactor": "4.1e11, 4.1e11, 4.1e11, 4.1e11 (from vibrations of 0.4, 0.5 and 1.0 THz at the site, and 0.5 and 1.0 THz across the saddle)", "note": "The barrier is under 3 kT from 25 °C in r²SCAN+rVV10, rev-vdW-DF2 and PBEsol. The motion is then no longer by separate hops, and the rate is only a scale.", "r²SCAN+rVV10": "2.7e11, 2.9e11, 3.2e11, 3.4e11", "rev-vdW-DF2": "1.9e11, 2.2e11, 2.6e11, 2.9e11", "PBEsol": "9.4e10, 1.3e11, 1.8e11, 2.1e11", "fastest_over_slowest": "2.9, 2.3, 1.8, 1.6"}}, "routes_in_r²SCAN+rVV10": {"barrier for hopping, in the easiest direction": "Routes of this height span the whole plane. On the corrected potential one of them has 5 moves, of 0.5, 0.8, 1.1, 0.8 and 0.5 Å, and advances by (1.7, 2.9) Å."}, "sites_and_saddles_in_r²SCAN+rVV10": {"lowest site": {"place": "a hexagon's centre", "nearest_neighbours_A": "1 Se at 3.60, 1 Se at 3.64, 1 Se at 3.65", "height_over_the_clean_slab's_outermost_atom_A": 3.08, "most_displaced_atom_of_the_slab": "Se, by 0.01 Å", "adatom's_Bader_charge_e": 0.05, "adatom's_Hirshfeld_moment_muB": 2.66, "cell's_moment_muB": 3.0, "highest_filled_and_lowest_empty_level_at_the_sampled_k_points_from_the_vacuum_eV": {"r²SCAN+rVV10": [-5.3, -3.64], "HSE06+D3(BJ)": [-5.49, -3.46]}, "atoms_around_the_adatom_A": "Sb 0.00 0.00 0.00; Se -1.61 -0.92 -3.08; Se 1.70 -0.92 -3.08; Se 0.04 1.95 -3.08; Se 0.04 -3.77 -3.08; Se -3.26 1.94 -3.08"}, "saddle of the hop": {"energy_over_the_lowest_site_eV": 0.011, "place": "0.9 Å from a hexagon's centre", "nearest_neighbours_A": "1 Se at 3.62, 1 Se at 3.63, 1 Se at 4.27, 1 Se at 4.33", "height_over_the_clean_slab's_outermost_atom_A": 3.22, "most_displaced_atom_of_the_slab": "Se, by 0.01 Å", "adatom's_Bader_charge_e": 0.04, "adatom's_Hirshfeld_moment_muB": 2.72, "cell's_moment_muB": 3.0, "highest_filled_and_lowest_empty_level_at_the_sampled_k_points_from_the_vacuum_eV": {"r²SCAN+rVV10": [-5.37, -3.59], "HSE06+D3(BJ)": [-5.57, -3.41]}, "adatom's_rough_share_of_the_motion_along_the_path": 0.98, "atoms_around_the_adatom_A": "Sb 0.00 0.00 0.00; Se -1.65 -0.05 -3.22; Se 1.66 -0.05 -3.22; Se 0.00 2.81 -3.22; Se 0.00 -2.90 -3.22; W 0.00 -1.00 -4.88"}, "other site 1": {"energy_over_the_lowest_site_eV": 0.006, "place": "0.5 Å from a hexagon's centre", "nearest_neighbours_A": "1 Se at 3.64, 1 Se at 3.65, 1 Se at 4.02, 1 Se at 4.60", "height_over_the_clean_slab's_outermost_atom_A": 3.22, "most_displaced_atom_of_the_slab": "Se, by 0.01 Å", "adatom's_Bader_charge_e": 0.04, "adatom's_Hirshfeld_moment_muB": 2.72, "cell's_moment_muB": 3.0, "highest_filled_and_lowest_empty_level_at_the_sampled_k_points_from_the_vacuum_eV": {"r²SCAN+rVV10": [-5.36, -3.6]}, "atoms_around_the_adatom_A": "Sb 0.00 0.00 0.00; Se -0.44 1.65 -3.22; Se 1.21 -1.22 -3.22; Se -2.09 -1.21 -3.21; Se 2.86 1.64 -3.21; W 1.21 0.69 -4.88"}}, "in_the_other_searches": {"rev-vdW-DF2": {"lowest site": {"place": "a hexagon's centre", "nearest_neighbours_A": "2 Se at 3.57, 1 Se at 3.58", "size_of_the_adatom's_moment_muB": 2.58}, "saddle of the easiest hop": {"place": "0.9 Å from the site above W", "nearest_neighbours_A": "1 Se at 3.50, 1 Se at 3.52, 1 Se at 4.16, 1 Se at 4.26", "size_of_the_adatom's_moment_muB": 2.62}}}, "clean_surface": {"band_edges_on_a_Γ_centred_3x3_mesh_from_the_vacuum_eV": {"r²SCAN+rVV10": [-5.35, -3.64], "HSE06+D3(BJ)": [-5.48, -3.44]}, "the_same_at_the_k_points_of_the_adatom's_runs,_which_can_miss_the_edges": {"r²SCAN+rVV10": [-5.51, -3.41], "HSE06+D3(BJ)": [-5.66, -3.18]}}, "free_atom": {"moment_muB": {"r²SCAN+rVV10": 3.0, "rev-vdW-DF2": 3.0, "PBEsol": 3.0, "HSE06+D3(BJ)": 3.0}}, "run_times": ["r²SCAN+rVV10 scan of a sheet's lattice constant in the DFT code (3 atoms): 15 s on 8 vCPUs (AMD EPYC).", "r²SCAN+rVV10 relaxation of a clean slab (48 atoms): 190 s on 16 vCPUs (AMD EPYC).", "search for sites and paths on the learned potential PET-MAD-S v1.6.0 (49 atoms): 60 s on 8 vCPUs (AMD EPYC).", "r²SCAN+rVV10 single points that steer the search in the DFT code, 7 runs (49 atoms): 91 to 871 s each on 16 vCPUs (AMD EPYC, Intel Xeon, Intel Xeon 6975P-C).", "search for sites and paths on the learned potential PET-OMat-S v1.0.0, corrected to the DFT points so far, 9 runs (49 atoms): 71 to 188 s each on 8 vCPUs (AMD EPYC).", "r²SCAN+rVV10 points that settle a minimum, and its search for lower states, in the DFT code, 3 runs (49 atoms): 324 to 697 s each on 16 vCPUs (AMD EPYC, Intel Xeon).", "r²SCAN+rVV10 points that settle a saddle, and its search for lower states, in the DFT code, 3 runs (49 atoms): 369 to 591 s each on 16 vCPUs (AMD EPYC, Intel Xeon).", "r²SCAN+rVV10 single point of a clean slab, with the search for lower states, in the DFT code (48 atoms): 168 s on 16 vCPUs (AMD EPYC).", "r²SCAN+rVV10 states of a free atom in the DFT code (1 atoms): 40 s on 8 vCPUs (AMD EPYC).", "r²SCAN+rVV10 single point of a clean slab, for its band edges, in the DFT code (48 atoms): 8 s on one H200.", "r²SCAN+rVV10 single points for the adatom's vibrations in the DFT code, 2 runs (49 atoms): 173 to 230 s each on 16 vCPUs (AMD EPYC, Intel Xeon).", "rev-vdW-DF2 scan of a sheet's lattice constant in the DFT code (3 atoms): 22 s on 8 vCPUs (AMD EPYC).", "rev-vdW-DF2 relaxation of a clean slab, 2 runs (48 atoms): 28 to 226 s each on 16 vCPUs (Intel Xeon).", "rev-vdW-DF2 single point of a clean slab, with the search for lower states, in the DFT code (48 atoms): 161 s on 16 vCPUs (Intel Xeon).", "rev-vdW-DF2 states of a free atom in the DFT code (1 atoms): 35 s on 8 vCPUs (Intel Xeon).", "rev-vdW-DF2 points that settle a minimum, and its search for lower states, in the DFT code, 5 runs (49 atoms): 231 to 750 s each on 16 vCPUs (AMD EPYC, Intel Xeon).", "rev-vdW-DF2 points that settle a saddle, and its search for lower states, in the DFT code, 5 runs (49 atoms): 115 to 303 s each on 16 vCPUs (AMD EPYC, Intel Xeon).", "rev-vdW-DF2 single points that steer the search in the DFT code, 2 runs (49 atoms): 143 to 349 s each on 16 vCPUs (AMD EPYC 9755).", "PBEsol scan of a sheet's lattice constant in the DFT code (3 atoms): 18 s on 8 vCPUs (AMD EPYC).", "PBEsol relaxation of a clean slab, 2 runs (48 atoms): 20 to 72 s each on 16 vCPUs (AMD EPYC, Intel Xeon).", "PBEsol single point of a clean slab, with the search for lower states, in the DFT code (48 atoms): 121 s on 16 vCPUs (Intel Xeon).", "PBEsol states of a free atom in the DFT code (1 atoms): 12 s on 8 vCPUs (AMD EPYC).", "PBEsol points that settle a minimum, and its search for lower states, in the DFT code, 3 runs (49 atoms): 212 to 581 s each on 16 vCPUs (AMD EPYC, Intel Xeon).", "PBEsol points that settle a saddle, and its search for lower states, in the DFT code, 3 runs (49 atoms): 131 to 265 s each on 16 vCPUs (AMD EPYC, Intel Xeon).", "HSE06+D3(BJ) single point of a clean slab, with the search for lower states, in the DFT code (48 atoms): 1,375 s on 32 vCPUs (AMD EPYC 9755).", "HSE06+D3(BJ) states of a free atom in the DFT code (1 atoms): 36 s on 8 vCPUs (Intel Xeon).", "HSE06+D3(BJ) single point of a clean slab, for its band edges, in the DFT code (48 atoms): 103 s on 32 vCPUs (AMD EPYC 9755).", "HSE06+D3(BJ) single points, with the search for lower states, in the DFT code (49 atoms): 73 s on one H100."]}